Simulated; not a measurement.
{"formula": "Ba2Pt7In12", "space_group": "P-6", "property": "relaxed structure and formation energy", "method": {"name": "r²SCAN", "program": "our DFT code", "known_error": "On alloys and other crystals with few anions or none in our tests, it missed measured formation enthalpies by 0.05 eV per atom and volumes by 1.5% on average. Its competing phases and elements may have used any of our builds. Put on one zero, their energies agreed within 0.13 meV per atom in nine of ten, but about one magnetic run in fifty ended in another state."}, "notes": ["A learned potential took the relaxation's first steps, and DFT finished it. No distortion of lower symmetry was looked for, except any that an order of spins or orbitals brings, so the crystal may be unstable against one.", "The values with spin–orbit coupling rest on a further run, with no atom moved. All the others leave it out. In our tests on six compounds, our DFT code and VASP differed by 0.01 eV per atom on average in the coupling's effect on the formation energy.", "The hull is built from a list of measured and predicted phases of these elements, in the same method. Most of those were relaxed by a learned potential and then loosely by DFT, which in a few left the potential's cell as it was.", "In our tests the cohesive energies of 22 transition metals missed by 0.4 eV per atom on average, and a compound carries its elements' errors in proportion.", "The states at the Fermi level are averaged over about 0.1 eV.", "A label such as Ba1 counts that element's sites, in the structure's order.", "The formation energy is relative to bcc Ba, fcc Pt and tetragonal In.", "Our list of phases has no other structure of this formula, so none was compared."], "values": {"formation_energy_eV_per_atom": -0.674, "energy_above_hull_meV_per_atom": 25, "cohesive_energy_eV_per_atom": 4.13, "band_gap_eV": 0.0, "states_at_fermi_level_per_eV_per_atom": 0.35, "unenhanced_sommerfeld_coefficient_mJ_per_K2_per_mol_of_atoms": 0.82, "density_g_per_cm3": 10.76, "volume_Å3_per_atom": 22.18, "magnetic_order": "none", "formation_energy_with_spin_orbit_eV_per_atom": -0.65, "band_gap_with_spin_orbit_eV": 0.0, "states_at_fermi_level_with_spin_orbit_per_eV_per_atom": 0.36, "dimensions_of_bonding": 3, "is_polar": false, "nearest_neighbours_Å": {"Pt–In": 2.72, "Ba–In": 3.49, "Ba–Pt": 3.5}, "neighbours": {"Ba1": "6 Pt at 3.50 Å and 12 In (3 at 3.64, 6 at 3.66 and 3 at 3.87 Å)", "Ba2": "9 In (6 at 3.49 and 3 at 3.88 Å) and 6 Pt at 3.63 Å", "Pt1": "9 In (3 at 2.72 and 6 at 3.04 Å) [tricapped trigonal prism]", "Pt2": "7 In at 2.72 to 2.87 Å and 2 Ba at 3.63 Å", "Pt3": "7 In at 2.73 to 2.91 Å and 2 Ba at 3.50 Å", "In1": "4 Pt (1 at 2.77, 2 at 2.79 and 1 at 2.82 Å), 3 In (1 at 3.06 and 2 at 3.17 Å) and 3 Ba (2 at 3.49 and 1 at 3.87 Å) [2 more In at 3.60 Å]", "In2": "4 Pt (2 at 2.72 and 2 at 2.78 Å), 7 In at 3.06 to 3.44 Å and 1 Ba at 3.64 Å", "In3": "4 Pt (1 at 2.73, 2 at 2.85 and 1 at 2.91 Å), 5 In (2 at 3.09, 1 at 3.14 and 2 at 3.17 Å) and 3 Ba (2 at 3.66 and 1 at 3.88 Å)", "In4": "5 Pt (1 at 2.78, 2 at 2.87 and 2 at 3.04 Å) and 9 In at 3.14 to 3.61 Å"}, "shortest_distances_of_other_pairs_Å": {"Pt–Pt": 3.7}, "lowest_mixture_of_other_formulas": [{"formula": "Ba4Pt9In13", "space_group": "P-6m2", "share_of_atoms": 0.55, "formation_energy_eV_per_atom": -0.765, "structure_is_by_analogy": true}, {"formula": "PtIn2", "space_group": "Fm-3m", "share_of_atoms": 0.397, "formation_energy_eV_per_atom": -0.608, "structure_is_from": "the Materials Project"}, {"formula": "BaPtIn3", "space_group": "P4/nmm", "share_of_atoms": 0.053, "formation_energy_eV_per_atom": -0.699, "structure_is_by_analogy": true}], "energy_above_that_mixture_meV_per_atom": 25}, "structure": {"cell": {"a": 11.024, "c": 4.426}, "sites": [["Ba", "1a", 0, 0, 0], ["Ba", "1d", "1/3", "2/3", 0.5], ["Pt", "1e", "2/3", "1/3", 0], ["Pt", "3j", 0.0445, 0.4469, 0], ["Pt", "3k", 0.256, 0.2352, 0.5], ["In", "3j", 0.1254, 0.7286, 0], ["In", "3j", 0.3813, 0.1912, 0], ["In", "3k", 0.0334, 0.2794, 0.5], ["In", "3k", 0.5419, 0.4259, 0.5]], "relaxed_in": "r²SCAN", "before_relaxation": {"source": "a calculated one from the Alexandria database", "space_group": "P-6", "cell": {"a": 11.16, "c": 4.441}, "sites": [["Ba", "1a", 0, 0, 0], ["Ba", "1d", "1/3", "2/3", 0.5], ["Pt", "1e", "2/3", "1/3", 0], ["Pt", "3j", 0.0482, 0.4463, 0], ["Pt", "3k", 0.257, 0.2332, 0.5], ["In", "3j", 0.1226, 0.7247, 0], ["In", "3j", 0.382, 0.1897, 0], ["In", "3k", 0.0356, 0.2785, 0.5], ["In", "3k", 0.5423, 0.4267, 0.5]]}}, "notes_on_the_results": {"notes": ["The relaxed crystal is itself among the listed phases, one from Alexandria.", "No lower state came from starting with parallel spins."]}, "run_times": {"relaxation_and_ground_state": ["The learned potential PET-MAD, first guess at the structure, which DFT may not use (21 atoms): 26 s on 4 vCPUs (AMD EPYC).", "Our DFT code, r²SCAN single point (21 atoms, 24 k-points, spin-polarised): 38 s on 4 vCPUs (Intel Xeon).", "Our DFT code, r²SCAN single point, 4 runs (21 atoms): from 9 s (128 k-points, light settings) to 52 s (128 k-points, spin-polarised, light settings) on 16 vCPUs, summing to 85 s.", "Our DFT code, r²SCAN relaxation (21 atoms, 144 k-points, 6 steps): 19 s on 16 vCPUs (AMD EPYC).", "Our DFT code, r²SCAN single point with band energies (21 atoms, 144 k-points, bands at 78 k-points): 41 s on 16 vCPUs (Intel Xeon).", "Our DFT code, r²SCAN single point with density of states (21 atoms, 63 k-points, 504-point k-mesh for the density of states): 41 s on 16 vCPUs (Intel Xeon).", "Our DFT code, r²SCAN+SOC single point with density of states (21 atoms, 63 k-points, 504-point k-mesh for the density of states): 1.9 min on 16 vCPUs (Intel Xeon).", "Together these used 84 vCPU-minutes."]}}